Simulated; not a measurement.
{"formula": "Pb4Sn2Sb2O13", "space_group": "Imm2", "property": "Mössbauer parameters", "of": {"nucleus": "119Sn"}, "method": {"name": "r²SCAN", "program": "dft", "known_error": "In our tests its isomer shifts missed 27 measured ones by 0.12 mm/s on average, and its splittings were typically a quarter off, and too large for tin(II)."}, "notes": ["The parameters are for atoms at rest. Velocities are for the γ ray of 23.87 keV. The splitting has the sign of eQVzz, for the excited level's tabulated quadrupole moment Q of −132 mb (Stone, IAEA, INDC(NDS)-0833, 2021).", "The isomer shift is against CaSnO₃ or SnO₂, from the density at the nucleus by a straight line that is fitted to the measured shifts of 27 sites. How well it ranks similar crystals hasn't been tested.", "Spin–orbit coupling is left out, which can move the gradients at and beside Pb, Sn and Sb. In our tests it moved some heavy elements' by next to nothing, and Bi's in Bi₂Se₃ by over half.", "The remaining notes are on the crystal's structure and ground state.", "The gap in r²SCAN is typically 20 to 30% too narrow, by our tests.", "With spin–orbit coupling a gap in r²SCAN is usually too narrow, so it needn't be nearer the real one than the gap without."], "values": {"sites": {"Sn": {"isomer_shift_mm_per_s": 0.06, "quadrupole_splitting_mm_per_s": 0.53, "Vzz_1e21_V_per_m2": -6.28, "asymmetry": 0.26, "Vzz_axis": "towards a neighbouring O"}}}, "structure": {"cell": {"a": 7.475, "b": 7.519, "c": 10.606}, "sites": [["Pb", "4c", 0.2532, 0, 0], ["Pb", "4d", 0, 0.2508, 0.2519], ["Sn", "4c", 0.2504, 0, 0.5016], ["Sb", "4d", 0, 0.2508, 0.7523], ["O", "2a", 0, 0, 0.1226], ["O", "2a", 0, 0, 0.4225], ["O", "2a", 0, 0, 0.8195], ["O", "2b", 0, 0.5, 0.0783], ["O", "2b", 0, 0.5, 0.6865], ["O", "8e", 0.1909, 0.298, 0.8759], ["O", "8e", 0.1934, 0.2043, 0.6284]], "relaxed_in": "r²SCAN", "starting_structure": "a calculated one from the Materials Project"}, "ground_state": {"method": "r²SCAN", "program": "dft", "energy_above_hull_meV_per_atom": 0, "magnetic_order": "none"}, "notes_on_the_results": {"notes": ["By Löwdin's projections, Sn's valence shell holds 0.82 s and 1.47 p electrons, of which the p orbital along the axis of Vzz holds 0.50 electrons, and the two across it 0.49 each on average. These counts move charge from anions to cations, so they compare only between sites with like neighbours, and to about 0.03 electron. In our tests an imbalance of under 0.2 electron followed the gradient poorly. In a few test crystals an s electron was worth about +3.6 mm/s of shift, and a p electron −0.4."]}, "run_times": {"this_property": ["r²SCAN single point with electric field gradients (21 atoms, 5×5×5 k-mesh): 59 s on 4 vCPUs (Intel Xeon).", "r²SCAN single point (21 atoms, 5×5×5 k-mesh): 1.7 min on 4 vCPUs (Intel Xeon).", "Together these used 11 vCPU-minutes."]}}